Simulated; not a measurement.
{"series": "the reactions of one O vacancy (at O254, a vacancy of O) in a stack of amorphous Al₂O₃ on β-Ga₂O₃(-201), by the reagent", "what_changes": "the reagent", "about": "These values are gathered from the members' own records, and the series may have further members that aren't given here. A pair of members is compared in the methods that have both. The methods disagree on it if two put it in opposite orders, each by more than any stated margin, and it's otherwise too close to tell if one is within that margin. Signs are counted likewise. A percentage is null where the mean size is within the margin. Agreement between methods doesn't show that they're right.", "quantities": [{"quantity": "the barrier from the start, in eV", "methods_and_checks": [{"for": ["H that leaves", "a proton that strips its H"], "about": "Plane-wave PAW DFT, with waves that fade out about a cutoff of 510 eV and end at 561, the one k-point (¼, ¼, ¼) and 0.01 eV of Gaussian smearing. A learned potential proposed each route, and r²SCAN and HSE06 each relaxed its ends and its elastic band, unless a member's note says otherwise. The other hybrids are single points on HSE06's path, and the other functionals on r²SCAN's. Each member has its own lowest route, so the partner atoms can differ, as well as what the series changes. A route has a start and an end. Each is this route's own local minimum, with the reactants or the products side by side, and their lowest form can lie well under it. Against 10 measured activation energies of H₂'s reaction with dangling bonds and of the H's loss, with zero-point terms, HSE06 was 0.35 eV off on average (16% of their size). That missed our marks, but beat predicting no change between like cases. The others' mean misses were: HISS 0.36 eV (17%), r²SCAN 0.39 eV (18%). At the Si and Ge of a channel, its barriers counted from H₂ in the gas were on average 0.33 eV too low (21%), and its energies to free an H atom 0.48 eV too high (18%). Some of the measured barriers count from H₂ dissolved in the oxide, which could move that first error by 0.1 eV (6%) either way. Those are all in Si, SiGe, SiC or SiO₂, and no other material's, passivant's or step's energy was checked. On amorphous Al₂O₃ on β-Ga₂O₃(-201): The Al₂O₃ has partly ordered, following the crystal, with its O in five planes, so it is no true glass, though its band edges are taken as the glass's."}, {"for": ["H₂"], "about": "Plane-wave PAW DFT, with waves that fade out about a cutoff of 510 eV and end at 561, the one k-point (¼, ¼, ¼) and 0.01 eV of Gaussian smearing. A learned potential proposed each route, and r²SCAN and HSE06 each relaxed its ends and its elastic band, unless a member's note says otherwise. The other hybrids are single points on HSE06's path, and the other functionals on r²SCAN's. Each member has its own lowest route, so the partner atoms can differ, as well as what the series changes. A route has a start and an end. Each is this route's own local minimum, with the reactants or the products side by side, and their lowest form can lie well under it. A site alone was relaxed once from the clean stack's structure, with no search for lower forms. Against 10 measured activation energies of H₂'s reaction with dangling bonds and of the H's loss, with zero-point terms, HSE06 was 0.35 eV off on average (16% of their size). That missed our marks, but beat predicting no change between like cases. The others' mean misses were: HISS 0.36 eV (17%), r²SCAN 0.39 eV (18%). At the Si and Ge of a channel, its barriers counted from H₂ in the gas were on average 0.33 eV too low (21%), and its energies to free an H atom 0.48 eV too high (18%). Some of the measured barriers count from H₂ dissolved in the oxide, which could move that first error by 0.1 eV (6%) either way. Those are all in Si, SiGe, SiC or SiO₂, and no other material's, passivant's or step's energy was checked. On amorphous Al₂O₃ on β-Ga₂O₃(-201): The Al₂O₃ has partly ordered, following the crystal, with its O in five planes, so it is no true glass, though its band edges are taken as the glass's."}], "members": [{"member": "H that leaves", "note": "The step is H in the O vacancy → the vacancy + H on a nearby anion, in a cell of charge +1. In r²SCAN the end lies under 0.03 eV below the top, and so is hardly a minimum. In r²SCAN another route's end, with the products placed otherwise, lies 0.79 eV under this one's, so the barrier from there is that much higher. The two paths differ in whether Ga1–O146 and Ga4–O235 change, so some of the functionals' spread may come from that.", "HSE06": 2.42, "HISS": 2.49, "r²SCAN": 2.45}, {"member": "H₂", "note": "The step is the O vacancy + H₂ → 2 H on its cations.", "HSE06": 0.31, "HISS": 0.33, "r²SCAN": 0.25, "r²SCAN+rVV10": 0.24, "RPBE": 0.3}, {"member": "a proton that strips its H", "note": "The step is H in the O vacancy + H on a nearby anion → the vacancy + H₂, in a cell of charge +2. In r²SCAN another route's start, with the reactants placed otherwise, lies 0.17 eV under this one's, so the barrier from there is that much higher.", "HSE06": 0.57, "HISS": 0.65, "r²SCAN": 0.43}], "agreement": {"margin": 0.05, "all methods": {"on_each_member's_sign": {"agree": 3, "disagree": 0}, "on_each_pair's_order": {"agree": 3, "disagree": 0}}, "HISS against HSE06": {"on_each_member's_sign": {"agree": 3, "disagree": 0}, "on_each_pair's_order": {"agree": 3, "disagree": 0}, "mean_difference": 0.0567, "mean_absolute_difference_as_percent_of_the_mean_size": 5.2, "mean_absolute_difference_in_changes_between_members_as_percent_of_their_mean_size": 2.8}, "r²SCAN against HSE06": {"on_each_member's_sign": {"agree": 3, "disagree": 0}, "on_each_pair's_order": {"agree": 3, "disagree": 0}, "mean_difference": -0.0567, "mean_absolute_difference_as_percent_of_the_mean_size": 7.0, "mean_absolute_difference_in_changes_between_members_as_percent_of_their_mean_size": 8.1}}}, {"quantity": "the reverse barrier, in eV", "methods_and_checks": [{"for": ["H that leaves", "a proton that strips its H"], "about": "Plane-wave PAW DFT, with waves that fade out about a cutoff of 510 eV and end at 561, the one k-point (¼, ¼, ¼) and 0.01 eV of Gaussian smearing. A learned potential proposed each route, and r²SCAN and HSE06 each relaxed its ends and its elastic band, unless a member's note says otherwise. The other hybrids are single points on HSE06's path, and the other functionals on r²SCAN's. Each member has its own lowest route, so the partner atoms can differ, as well as what the series changes. A route has a start and an end. Each is this route's own local minimum, with the reactants or the products side by side, and their lowest form can lie well under it. Against 10 measured activation energies of H₂'s reaction with dangling bonds and of the H's loss, with zero-point terms, HSE06 was 0.35 eV off on average (16% of their size). That missed our marks, but beat predicting no change between like cases. The others' mean misses were: HISS 0.36 eV (17%), r²SCAN 0.39 eV (18%). At the Si and Ge of a channel, its barriers counted from H₂ in the gas were on average 0.33 eV too low (21%), and its energies to free an H atom 0.48 eV too high (18%). Some of the measured barriers count from H₂ dissolved in the oxide, which could move that first error by 0.1 eV (6%) either way. Those are all in Si, SiGe, SiC or SiO₂, and no other material's, passivant's or step's energy was checked. On amorphous Al₂O₃ on β-Ga₂O₃(-201): The Al₂O₃ has partly ordered, following the crystal, with its O in five planes, so it is no true glass, though its band edges are taken as the glass's."}, {"for": ["H₂"], "about": "Plane-wave PAW DFT, with waves that fade out about a cutoff of 510 eV and end at 561, the one k-point (¼, ¼, ¼) and 0.01 eV of Gaussian smearing. A learned potential proposed each route, and r²SCAN and HSE06 each relaxed its ends and its elastic band, unless a member's note says otherwise. The other hybrids are single points on HSE06's path, and the other functionals on r²SCAN's. Each member has its own lowest route, so the partner atoms can differ, as well as what the series changes. A route has a start and an end. Each is this route's own local minimum, with the reactants or the products side by side, and their lowest form can lie well under it. A site alone was relaxed once from the clean stack's structure, with no search for lower forms. Against 10 measured activation energies of H₂'s reaction with dangling bonds and of the H's loss, with zero-point terms, HSE06 was 0.35 eV off on average (16% of their size). That missed our marks, but beat predicting no change between like cases. The others' mean misses were: HISS 0.36 eV (17%), r²SCAN 0.39 eV (18%). At the Si and Ge of a channel, its barriers counted from H₂ in the gas were on average 0.33 eV too low (21%), and its energies to free an H atom 0.48 eV too high (18%). Some of the measured barriers count from H₂ dissolved in the oxide, which could move that first error by 0.1 eV (6%) either way. Those are all in Si, SiGe, SiC or SiO₂, and no other material's, passivant's or step's energy was checked. On amorphous Al₂O₃ on β-Ga₂O₃(-201): The Al₂O₃ has partly ordered, following the crystal, with its O in five planes, so it is no true glass, though its band edges are taken as the glass's."}], "members": [{"member": "H that leaves", "note": "The step is H in the O vacancy → the vacancy + H on a nearby anion, in a cell of charge +1. In r²SCAN the end lies under 0.03 eV below the top, and so is hardly a minimum. In r²SCAN another route's end, with the products placed otherwise, lies 0.79 eV under this one's, so the barrier from there is that much higher. The two paths differ in whether Ga1–O146 and Ga4–O235 change, so some of the functionals' spread may come from that.", "HSE06": 0.03, "HISS": 0.0, "r²SCAN": 0.0}, {"member": "H₂", "note": "The step is the O vacancy + H₂ → 2 H on its cations.", "HSE06": 1.88, "HISS": 2.26, "r²SCAN": 1.79, "r²SCAN+rVV10": 1.76, "RPBE": 1.33}, {"member": "a proton that strips its H", "note": "The step is H in the O vacancy + H on a nearby anion → the vacancy + H₂, in a cell of charge +2. In r²SCAN another route's start, with the reactants placed otherwise, lies 0.17 eV under this one's, so the barrier from there is that much higher.", "HSE06": 0.14, "HISS": 0.22, "r²SCAN": 0.15}], "agreement": {"margin": 0.05, "all methods": {"on_each_member's_sign": {"agree": 2, "disagree": 0, "too_close_to_tell": 1}, "on_each_pair's_order": {"agree": 3, "disagree": 0}}, "HISS against HSE06": {"on_each_member's_sign": {"agree": 2, "disagree": 0, "too_close_to_tell": 1}, "on_each_pair's_order": {"agree": 3, "disagree": 0}, "mean_difference": 0.143, "mean_absolute_difference_as_percent_of_the_mean_size": 23.9, "mean_absolute_difference_in_changes_between_members_as_percent_of_their_mean_size": 22.2}, "r²SCAN against HSE06": {"on_each_member's_sign": {"agree": 2, "disagree": 0, "too_close_to_tell": 1}, "on_each_pair's_order": {"agree": 3, "disagree": 0}, "mean_difference": -0.0367, "mean_absolute_difference_as_percent_of_the_mean_size": 6.3, "mean_absolute_difference_in_changes_between_members_as_percent_of_their_mean_size": 5.4}}}, {"quantity": "the reaction energy, in eV", "methods_and_checks": [{"for": ["H that leaves", "a proton that strips its H"], "about": "Plane-wave PAW DFT, with waves that fade out about a cutoff of 510 eV and end at 561, the one k-point (¼, ¼, ¼) and 0.01 eV of Gaussian smearing. A learned potential proposed each route, and r²SCAN and HSE06 each relaxed its ends and its elastic band, unless a member's note says otherwise. The other hybrids are single points on HSE06's path, and the other functionals on r²SCAN's. Each member has its own lowest route, so the partner atoms can differ, as well as what the series changes. A route has a start and an end. Each is this route's own local minimum, with the reactants or the products side by side, and their lowest form can lie well under it. Against 10 measured activation energies of H₂'s reaction with dangling bonds and of the H's loss, with zero-point terms, HSE06 was 0.35 eV off on average (16% of their size). That missed our marks, but beat predicting no change between like cases. The others' mean misses were: HISS 0.36 eV (17%), r²SCAN 0.39 eV (18%). At the Si and Ge of a channel, its barriers counted from H₂ in the gas were on average 0.33 eV too low (21%), and its energies to free an H atom 0.48 eV too high (18%). Some of the measured barriers count from H₂ dissolved in the oxide, which could move that first error by 0.1 eV (6%) either way. Those are all in Si, SiGe, SiC or SiO₂, and no other material's, passivant's or step's energy was checked. On amorphous Al₂O₃ on β-Ga₂O₃(-201): The Al₂O₃ has partly ordered, following the crystal, with its O in five planes, so it is no true glass, though its band edges are taken as the glass's."}, {"for": ["H₂"], "about": "Plane-wave PAW DFT, with waves that fade out about a cutoff of 510 eV and end at 561, the one k-point (¼, ¼, ¼) and 0.01 eV of Gaussian smearing. A learned potential proposed each route, and r²SCAN and HSE06 each relaxed its ends and its elastic band, unless a member's note says otherwise. The other hybrids are single points on HSE06's path, and the other functionals on r²SCAN's. Each member has its own lowest route, so the partner atoms can differ, as well as what the series changes. A route has a start and an end. Each is this route's own local minimum, with the reactants or the products side by side, and their lowest form can lie well under it. A site alone was relaxed once from the clean stack's structure, with no search for lower forms. Against 10 measured activation energies of H₂'s reaction with dangling bonds and of the H's loss, with zero-point terms, HSE06 was 0.35 eV off on average (16% of their size). That missed our marks, but beat predicting no change between like cases. The others' mean misses were: HISS 0.36 eV (17%), r²SCAN 0.39 eV (18%). At the Si and Ge of a channel, its barriers counted from H₂ in the gas were on average 0.33 eV too low (21%), and its energies to free an H atom 0.48 eV too high (18%). Some of the measured barriers count from H₂ dissolved in the oxide, which could move that first error by 0.1 eV (6%) either way. Those are all in Si, SiGe, SiC or SiO₂, and no other material's, passivant's or step's energy was checked. On amorphous Al₂O₃ on β-Ga₂O₃(-201): The Al₂O₃ has partly ordered, following the crystal, with its O in five planes, so it is no true glass, though its band edges are taken as the glass's."}], "members": [{"member": "H that leaves", "note": "The step is H in the O vacancy → the vacancy + H on a nearby anion, in a cell of charge +1. In r²SCAN the end lies under 0.03 eV below the top, and so is hardly a minimum. In r²SCAN another route's end, with the products placed otherwise, lies 0.79 eV under this one's, so the barrier from there is that much higher. The two paths differ in whether Ga1–O146 and Ga4–O235 change, so some of the functionals' spread may come from that.", "HSE06": 2.39, "HISS": 2.49, "r²SCAN": 2.45}, {"member": "H₂", "note": "The step is the O vacancy + H₂ → 2 H on its cations.", "HSE06": -1.58, "HISS": -1.93, "r²SCAN": -1.55, "r²SCAN+rVV10": -1.52, "RPBE": -1.03}, {"member": "a proton that strips its H", "note": "The step is H in the O vacancy + H on a nearby anion → the vacancy + H₂, in a cell of charge +2. In r²SCAN another route's start, with the reactants placed otherwise, lies 0.17 eV under this one's, so the barrier from there is that much higher.", "HSE06": 0.43, "HISS": 0.43, "r²SCAN": 0.28}], "agreement": {"margin": 0.05, "all methods": {"on_each_member's_sign": {"agree": 3, "disagree": 0}, "on_each_pair's_order": {"agree": 3, "disagree": 0}}, "HISS against HSE06": {"on_each_member's_sign": {"agree": 3, "disagree": 0}, "on_each_pair's_order": {"agree": 3, "disagree": 0}, "mean_difference": -0.0833, "mean_absolute_difference_as_percent_of_the_mean_size": 10.2, "mean_absolute_difference_in_changes_between_members_as_percent_of_their_mean_size": 11.3}, "r²SCAN against HSE06": {"on_each_member's_sign": {"agree": 3, "disagree": 0}, "on_each_pair's_order": {"agree": 3, "disagree": 0}, "mean_difference": -0.02, "mean_absolute_difference_as_percent_of_the_mean_size": 5.5, "mean_absolute_difference_in_changes_between_members_as_percent_of_their_mean_size": 5.3}}}]}